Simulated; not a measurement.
{"formula": "W1.25Ta3.75Si3", "space_group": "I4/mcm", "property": "random alloy", "of": {"alloy": "(W1-xTax)5Si3", "x": 0.75}, "method": {"name": "r²SCAN on a special quasirandom cell of 64 atoms, at 0 K and without the entropy of mixing", "program": "The DFT code, and icet 4.0 for the arrangement", "known_error": "We have no test on such alloys, and in our tests on eight alloys of two metals, the mixing energy missed the measured or fitted one by 17 meV per atom on average, and by 48 in Cu–Au."}, "notes": ["Neither end member was found to have moments, and the cell was calculated without spin.", "W is spread evenly over 2 kinds of site, though real atoms may prefer one.", "The formation energy is relative to bcc Ta, bcc W and diamond Si."], "values": {"mixing_energy_meV_per_atom": -11.3, "interaction_parameter_eV_per_shared_site": -0.096, "formation_energy_eV_per_atom": -0.512, "density_g_per_cm3": 13.4, "volume_Å3_per_atom": 15.38, "volume_above_vegards_law_percent": -0.1}, "structure": {"cell": {"a": 9.862, "c": 5.06}, "sites": [[{"W": 0.25, "Ta": 0.75}, "4b", 0, 0.5, 0.25], [{"W": 0.25, "Ta": 0.75}, "16k", 0.0746, 0.2214, 0], ["Si", "4a", 0, 0, 0.25], ["Si", "8h", 0.1667, 0.6667, 0]], "relaxed_in": "r²SCAN", "starting_structure": "one between the relaxed W5Si3 and Ta5Si3, both begun in the structure of W5Si3, which is a calculated one from the Materials Project"}, "ground_state": {"method": "r²SCAN", "program": "dft", "energy_above_hull_meV_per_atom": 45}, "notes_on_the_results": {"notes": ["Among measured and predicted phases the hull is of Ta5Si3 (I4/mcm), TaWSi (P-62m) and WSi2 (I4/mmm), and lies 56 meV per atom below the end members in this structure, from which the mixing energy is taken.", "The mixing energy takes the end members on the cell's own k-points, and would be −11.0 meV per atom with them on their usual meshes. In our tests on small cells of metals, the k-points left errors of up to 4 meV per atom in the mixing energy.", "The structure is the supercell's average, in W5Si3's symmetry, and the atoms lie up to 0.06 Å from its sites. A learned potential took the relaxation's first steps, and DFT finished it."]}, "run_times": {"this_property": ["r²SCAN single point, 5 runs (16 atoms): from 12 s (45 k-points, spin-polarised) to 18 s (160 k-points, light settings) on 4 vCPUs, summing to 76 s.", "r²SCAN relaxation, 2 runs (16 atoms, 4 steps): 20 s (160 k-points) and 30 s (375 k-points) on 4 vCPUs (Intel Xeon 6975P-C).", "r²SCAN single point with band energies (16 atoms, 192 k-points, bands at 129 k-points): 23 s on 4 vCPUs (AMD EPYC 9R45).", "r²SCAN single point with density of states (16 atoms, 81 k-points, 648-point k-mesh for the density of states): 31 s on 4 vCPUs (Intel Xeon Platinum 8259CL).", "r²SCAN+SOC single point with density of states (16 atoms, 81 k-points, 648-point k-mesh for the density of states): 45 s on 4 vCPUs (AMD EPYC 9R45).", "The learned potential PET-MAD, first guess at the structure, which DFT may not use (16 atoms): 13 s on 4 vCPUs (Intel Xeon).", "r²SCAN single point, 5 runs (16 atoms): from 10 s (160 k-points, light settings) to 35 s (360 k-points) on 4 vCPUs (Intel Xeon), summing to 1.8 min.", "r²SCAN single point, 3 runs: from 39 s (16 atoms, 480 k-points) to 4.0 min (64 atoms, 120 k-points) on 16 vCPUs, summing to 5.5 min.", "r²SCAN relaxation, 2 runs: 12 s (16 atoms, 160 k-points, 4 steps) and 5.3 min (64 atoms, 48 k-points, 5 steps) on 16 vCPUs (Intel Xeon).", "r²SCAN single point with band energies (16 atoms, 180 k-points, bands at 129 k-points): 10 s on 16 vCPUs (AMD EPYC).", "The learned potential PET-MAD, relaxations of the shaken end members, with the choice of their supercell (64 atoms): 24 s on 4 vCPUs (AMD EPYC).", "icet and the learned potential PET-MAD, search for a special quasirandom structure, and its relaxation to start DFT from (64 atoms): 39 s on 4 vCPUs (AMD EPYC).", "Together these used 3.4 vCPU-hours.", "Of these, the runs added for a random alloy's supercell (methods run: r²SCAN, a learned potential) used 3.4 vCPU-hours.", "A calculation may also rest on runs that weren't added for it.", "Its runs, timed or not, include those on its pure end members."]}}